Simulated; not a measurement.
{"formula": "Ta3VW2", "space_group": "P4/mmm", "property": "magnetic ground state among collinear orders", "method": {"name": "r²SCAN", "program": "dft", "known_error": "On metals of V to Ni other than oxides and halides in our tests, it told rightly whether a magnet has a net moment or is an antiferromagnet in 82 of 96, made strong magnets' net moments 14% too large on average, and gave moments to 13 of 22 that have no magnetic order. Its competing phases and elements may have used any of our builds. Put on one zero, their energies agreed within 0.13 meV per atom in nine of ten, but about one magnetic run in fifty ended in another state."}, "notes": ["The moments are spins alone, and a site's is that within a sphere whose radius is about 0.4 of its atom's shortest bond.", "The values with spin–orbit coupling rest on a further run, with no atom moved and the spins started along c. All the others leave it out.", "Plain r²SCAN's moments in the antiferromagnetic metals that we tested were about right where the measured ones are large, but 1 to 2 μB too high where those are about 2 μB or less. Plain r²SCAN also gives moments, small or large, to many metals that have no magnetic order."], "caution": "Some of these results are doubtful; see the notes after them.", "structure": {"cell": {"a": 3.229, "c": 9.597}, "sites": [["Ta", "1a", 0, 0, 0], ["Ta", "2g", 0, 0, 0.3335], ["V", "1d", 0.5, 0.5, 0.5], ["W", "2h", 0.5, 0.5, 0.1697]], "relaxed_in": "r²SCAN", "starting_structure": "a calculated one from the Alexandria database"}, "values": {"magnetic_order": "antiferromagnetic", "kind_of_order_is_decided_in_this_method": true, "net_moment_μB_per_formula_unit": 0.0, "site_moments_μB": {"V": [1.56, -1.56]}, "with_spin_orbit": {"sizes_of_spin_moments_μB": {"V": 1.54}}, "without_it_on_the_same_k_points": {"sizes_of_spin_moments_μB": {"V": 1.5}}, "list_of_orders": [{"order": "the ground state's order (spins opposed in all of the V–V pairs at 3.22 Å and all at 9.56 Å)", "energy_meV_per_magnetic_atom": -62}, {"order": "spins opposed in all of the V–V pairs at 3.22 Å and half at 9.56 Å", "energy_meV_per_magnetic_atom": -53}, {"order": "spins opposed in 3/4 of the V–V pairs at 3.22 Å and none at 9.56 Å", "energy_meV_per_magnetic_atom": -48}, {"order": "spins opposed in half of the V–V pairs at 3.22 Å and none at 9.56 Å (1.2 μB on V)", "energy_meV_per_magnetic_atom": -44}, {"order": "parallel spins (0.9 μB on V)", "energy_meV_per_magnetic_atom": 0}]}, "ground_state": {"method": "r²SCAN", "program": "dft", "energy_above_hull_meV_per_atom": 52}, "notes_on_the_results": {"notes": ["By their coarse meshes of k-points, the list's energies can be several meV off.", "Spins are opposed in all of the V–V pairs at 3.23 Å and in none at 4.57 Å. The spins form alternating (111) layers, 2.2 Å apart.", "This is the lowest state found from 11 collinear starts. The list's distances and energies, per V, are from rougher runs with fewer k-points, on the structure relaxed from parallel spins. With the two compared states relaxed and with the full k-points, this state lies 58 meV per V below parallel spins. The list leaves out further states, from −43 up."]}}